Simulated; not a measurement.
{"subject": "A step of wet etching: the Si–N bond of SiF–NH at a corner of the cage Si₄(NH)₆, whose other corners bear H, attacked in water by HF with H₃O⁺, with 3 further water molecules", "context": "The cluster is a free molecule that stands for one site of silicon nitride, with no lattice to hold it. The etchant is met in acidified HF. Clusters and etchants are crossed systematically, so this needn't be a workable etch, and one step's rate isn't a film's etch rate.", "cluster_smiles": "F[Si:1]12N[SiH]3N[SiH](N[SiH](N3)[NH:2]1)N2", "etchant_smiles": "[FH:3].[OH3+]", "numbered_atoms": "1 is the centre, 2 leaves it, and 3 or an atom like it attacks. Protons on N, O, S and halogens are free to move, so the names are of the starting forms.", "total_charge": 1, "method": {"search": "A learned potential (OrbMol-v2), with a correction for the solvent that we fitted to DFT, searched at random for the complexes, intermediates and saddles, with protons passing directly or by way of the other molecules. It kept only paths on which the named etchant breaks the named bond, though a water may bind the centre too, and which leave the cluster's other bonds whole. So an attack by another of the molecules, on another bond or on a capping group may be faster. Most of that search ran on a quicker network that we taught to copy the potential, which then refined the lowest. All structures are closed shells, so no path by way of radicals, or of the solid's own electrons and holes, was searched.", "structures_and_vibrations": "B3LYP-D4 in PySCF, in a C-PCM continuum of water with SMD's radii (but at least 2 Å for metals), then converged the lowest candidates, followed each saddle downhill to both its ends by relaxations in short steps, and gave the vibrations, by differences of its forces. Its basis is def2-SVP on H to F, and def2-TZVP on heavier atoms without the main groups' f functions, with diffuse functions on N, chalcogens and halogens. Every structure, vibration and energy here is from DFT or beyond. ", "energies": "Final energies are single points by PySCF, in the def2-TZVPD basis with density fitting, in SMD's continuum of water at 25 °C, with SMD18's radii for Br and I and at least 2 Å for each metal. Elements past Kr have def2's scalar-relativistic core potentials, and there is no other relativity, no spin–orbit coupling and no counterpoise correction. The second continuum is C-PCM, with 1.2 times the van der Waals radii (1.32 Å for H, and at least 2.4 Å for metals) and no surface tensions. The values in a vacuum are on the same structures. There most ions with two or more negative charges don't bind their last electrons, which only the basis holds in. CCSD(T) is a composite estimate of its basis limit in a vacuum, with ωB97M-V's solvation energy added: Hartree–Fock in quadruple zeta, MP2's correlation extrapolated from triple and quadruple zeta (both by PySCF), and Psi4's DLPNO-CCSD(T) less its local MP2 in triple zeta, with its normal cut-offs, but for a tight one on pairs and looser ones on triples. The bases are jun-cc-pV(n+d)Z for H, B to F and Al to Cl, cc-pwCVnZ for the d block, and aug-cc-pwCVnZ less its highest diffuse shell for the heavier p block, with core potentials from Cu on. The d block's outer cores and the heavier p block's d shells are correlated, and other cores are frozen. On 14 small reactions of ours, the local approximation was 0.014 eV (0.6% of their mean size) from canonical CCSD(T) on average, and at most 0.04 eV (3%), and bound every complex a little too weakly.", "charges_and_bond_orders": "Charges, Wiberg's bond orders (both in intrinsic atomic orbitals) and frontier levels are ωB97M-V's in SMD. Atoms are numbered by their lines in that point's own structure, and angles are in degrees.", "free_energies": "A free energy adds to each method's energy the zero-point and thermal terms of a rigid rotor and harmonic oscillator, with Grimme's free-rotor entropy for soft modes, at 1 mol/L. Each state is the lowest arrangement that was found for it, with no symmetry number or entropy of conformers, so values are for one bond. Changes of conformer and of hydrogen bonds, the moves of protons away from an intermediate's centre or within the reactants' and products' complexes, and a metal's uptake of water are all taken to be fast.", "barriers_and_rates": "The barrier is the largest rise in free energy along the path, from the separate reactants, their complex, or any intermediate that is reached before that rise's top. B3LYP-D4, with estimated thermal terms, judges which minima off the path are so reached. But where such a minimum seemed deep enough to raise the barrier, and its way in lay within about 30 kJ/mol of that top, ωB97M-V at 25 °C settles it for all methods. Every method's barrier is along the path that is lowest by ωB97M-V, which needn't be its own lowest. Rates are Eyring's, with no tunnelling or recrossing. The continuum is that of pure water at 25 °C at every temperature, which is a rough stand-in for a hot or concentrated bath, and its own entropy is counted in the energy. Bringing molecules together costs a gas's entropy here, so a barrier from the separate reactants probably grows too fast with temperature, by roughly 15 kJ/mol in 100 K, and these rates give no reliable activation energy."}, "known_errors": "These calculations missed their check against measurements, in every method. On 31 measured rates of molecules in water, ωB97M-V's barriers are 13 kJ/mol (17%) off on average, which is over a hundredfold in rate. It orders 49 of 53 clearly different pairs of molecules' rates rightly, but its differences are about as far off as the measured ones are large. Against 19 etch rates of Si, Ge and their compounds, each taken as one site's barrier, it's 27 kJ/mol (30%) off, and orders only 16 of 21 clear pairs rightly, so it doesn't predict selectivities. Its 22 activation energies are 30 kJ/mol (51%) too low on average. No molecule tested an oxidation, fluoride's attack on Si, or any bond of Si or Ge but Si–O, and nothing tested HfO₂, ZrO₂, a low-k film or any III–V compound but AlN. For Si–N bonds, ωB97M-V's barriers are 38 kJ/mol (40%) too low on average against six etch rates of silicon nitride, and they wrongly make it faster than silica in dilute HF. In our own tests, three new searches in place of the one, with an earlier and less thorough way of following them up, moved 102 barriers by 4 kJ/mol (6%) on average, 13 of them by over 10, and by at most 26. Converging and vibrating the structures again in a triple-zeta basis on every atom moved 21 smaller cases' barriers by 1.2 kJ/mol (1.4%) on average, and by at most 4. The forces leave out the grid's response. Adding it, on a finer grid, moved 34 structures' free energies by 0.3 kJ/mol on average (0.4% of a typical barrier), and by at most 3.", "separate_reactants": {"about": "The zero of every level is the cluster alone at 1 mol/L, and the etchant together with its waters at 1 mol/L, each in the continuum. That leaves out the coming together of HF and H₃O⁺ from a dilute bath, whose free energy is +21 kJ/mol by ωB97M-V at 1 mol/L, from three waters round each.", "cluster": {"centre": "Si2", "centre's_charge": 1.85, "centre's_neighbours": [{"atoms": "Si2–N10", "group": "NH(Si), which leaves", "length_ang": 1.723, "bond_order": 0.77, "charge": -1.21, "hydrogen_bonds_accepted": 0}, {"atoms": "Si2–F1", "group": "F", "length_ang": 1.61, "bond_order": 0.65, "charge": -0.57, "hydrogen_bonds_accepted": 0, "angle_from_the_leaving_atom": 111}, {"atoms": "Si2–N3", "group": "NH(Si)", "length_ang": 1.723, "bond_order": 0.78, "charge": -1.21, "hydrogen_bonds_accepted": 0, "angle_from_the_leaving_atom": 109}, {"atoms": "Si2–N11", "group": "NH(Si)", "length_ang": 1.724, "bond_order": 0.76, "charge": -1.21, "hydrogen_bonds_accepted": 0, "angle_from_the_leaving_atom": 107}], "highest_filled_eV": -9.376, "lowest_empty_eV": 0.74}, "etchant_with_its_waters": {"molecules": "HF + H₃O⁺ + 3 H₂O", "highest_filled_eV": -12.274, "imaginary_modes_counted_as_real_per_cm": ["30i"]}}, "mechanism": "associative: the centre takes a new group, and the bond breaks afterwards", "lowest_path_found": [{"point": "the reactants' complex", "molecules": "Si₄H₁₀N₆F⁺ + HF + 4 H₂O", "free_energy_at_25_C_kJ_per_mol": {"ωB97M-V": -16.7, "PBE0-D3(BJ)": -20.4, "r²SCAN-D4": -14.9, "LC-ωPBE-D3(BJ)": -19.1, "ωB97M-V in C-PCM": -26.6}, "energy_without_thermal_terms_by_ωB97M-V_kJ_per_mol": -76.8, "centre": "Si2", "centre's_charge": 1.86, "centre's_neighbours": [{"atoms": "Si2–N10", "group": "NH(Si), which leaves", "length_ang": 1.717, "bond_order": 0.75, "charge": -1.21, "hydrogen_bonds_accepted": 0}, {"atoms": "Si2–F1", "group": "F", "length_ang": 1.6, "bond_order": 0.67, "charge": -0.56, "hydrogen_bonds_accepted": 0, "angle_from_the_leaving_atom": 111}, {"atoms": "Si2–N3", "group": "NH(Si)", "length_ang": 1.716, "bond_order": 0.78, "charge": -1.2, "hydrogen_bonds_accepted": 0, "angle_from_the_leaving_atom": 107}, {"atoms": "Si2–N11", "group": "NH(Si)", "length_ang": 1.732, "bond_order": 0.73, "charge": -1.2, "hydrogen_bonds_accepted": 0, "angle_from_the_leaving_atom": 110}]}, {"point": "saddle 1", "what": "Between the two ends of its descents, Si2–F12 forms, H27 moves from F12 to O13 and H33 moves from O13 to O16.", "unstable_mode_per_cm": "162i", "that_mode_mostly_changes": ["Si2–F12", "O13–H27", "F12–H27"], "free_energy_at_25_C_kJ_per_mol": {"ωB97M-V": -4.9, "PBE0-D3(BJ)": -4.5, "r²SCAN-D4": -4.8, "LC-ωPBE-D3(BJ)": -6.1, "ωB97M-V in C-PCM": -11.7}, "energy_without_thermal_terms_by_ωB97M-V_kJ_per_mol": -67.8, "centre": "Si2", "centre's_charge": 1.84, "centre's_neighbours": [{"atoms": "Si2–N10", "group": "NH₂(Si), which leaves", "length_ang": 1.855, "bond_order": 0.56, "charge": -0.97, "hydrogen_bonds_accepted": 0}, {"atoms": "Si2–F1", "group": "F", "length_ang": 1.6, "bond_order": 0.67, "charge": -0.55, "hydrogen_bonds_accepted": 0, "angle_from_the_leaving_atom": 97}, {"atoms": "Si2–N3", "group": "NH(Si)", "length_ang": 1.726, "bond_order": 0.76, "charge": -1.18, "hydrogen_bonds_accepted": 1, "angle_from_the_leaving_atom": 100}, {"atoms": "Si2–N11", "group": "NH(Si)", "length_ang": 1.706, "bond_order": 0.81, "charge": -1.2, "hydrogen_bonds_accepted": 0, "angle_from_the_leaving_atom": 101}, {"atoms": "Si2–F12", "group": "FH", "length_ang": 2.37, "bond_order": 0.15, "charge": -0.57, "hydrogen_bonds_accepted": 0, "angle_from_the_leaving_atom": 174}], "other_changing_bonds": [{"atoms": "F12–H27", "length_ang": 1.105, "bond_order": 0.44}, {"atoms": "O13–H27", "length_ang": 1.249, "bond_order": 0.38}]}, {"point": "intermediate 1", "what": "an adduct", "molecules": "Si₄H₁₁N₆F₂⁺ + 4 H₂O", "free_energy_at_25_C_kJ_per_mol": {"ωB97M-V": -87.3, "PBE0-D3(BJ)": -81.5, "r²SCAN-D4": -81.4, "LC-ωPBE-D3(BJ)": -88.0, "ωB97M-V in C-PCM": -95.7}, "energy_without_thermal_terms_by_ωB97M-V_kJ_per_mol": -153.4, "centre": "Si2", "centre's_charge": 1.89, "centre's_neighbours": [{"atoms": "Si2–N10", "group": "NH₂(Si), which leaves", "length_ang": 2.162, "bond_order": 0.32, "charge": -0.96, "hydrogen_bonds_accepted": 0}, {"atoms": "Si2–F1", "group": "F", "length_ang": 1.686, "bond_order": 0.53, "charge": -0.6, "hydrogen_bonds_accepted": 1, "angle_from_the_leaving_atom": 171}, {"atoms": "Si2–N3", "group": "NH(Si)", "length_ang": 1.731, "bond_order": 0.74, "charge": -1.2, "hydrogen_bonds_accepted": 0, "angle_from_the_leaving_atom": 89}, {"atoms": "Si2–N11", "group": "NH(Si)", "length_ang": 1.732, "bond_order": 0.74, "charge": -1.2, "hydrogen_bonds_accepted": 0, "angle_from_the_leaving_atom": 88}, {"atoms": "Si2–F12", "group": "F", "length_ang": 1.628, "bond_order": 0.62, "charge": -0.58, "hydrogen_bonds_accepted": 0, "angle_from_the_leaving_atom": 81}]}, {"point": "saddle 2", "what": "Between the two ends of its descents, Si2–N10 breaks.", "unstable_mode_per_cm": "114i", "that_mode_mostly_changes": ["Si2–N10"], "free_energy_at_25_C_kJ_per_mol": {"ωB97M-V": -89.2, "PBE0-D3(BJ)": -81.9, "r²SCAN-D4": -82.8, "LC-ωPBE-D3(BJ)": -87.5, "ωB97M-V in C-PCM": -98.8}, "energy_without_thermal_terms_by_ωB97M-V_kJ_per_mol": -152.1, "note": "By ωB97M-V, with the thermal terms, it lies under a neighbouring minimum, and so is no barrier from that side.", "centre": "Si2", "centre's_charge": 1.91, "centre's_neighbours": [{"atoms": "Si2–N10", "group": "NH₂(Si), which leaves", "length_ang": 2.34, "bond_order": 0.23, "charge": -0.98, "hydrogen_bonds_accepted": 0}, {"atoms": "Si2–F1", "group": "F", "length_ang": 1.666, "bond_order": 0.55, "charge": -0.59, "hydrogen_bonds_accepted": 1, "angle_from_the_leaving_atom": 170}, {"atoms": "Si2–N3", "group": "NH(Si)", "length_ang": 1.72, "bond_order": 0.76, "charge": -1.2, "hydrogen_bonds_accepted": 0, "angle_from_the_leaving_atom": 86}, {"atoms": "Si2–N11", "group": "NH(Si)", "length_ang": 1.72, "bond_order": 0.76, "charge": -1.2, "hydrogen_bonds_accepted": 0, "angle_from_the_leaving_atom": 86}, {"atoms": "Si2–F12", "group": "F", "length_ang": 1.618, "bond_order": 0.63, "charge": -0.57, "hydrogen_bonds_accepted": 0, "angle_from_the_leaving_atom": 78}]}, {"point": "the products' complex", "molecules": "Si₄H₁₃N₆OF₂⁺ + 3 H₂O", "free_energy_at_25_C_kJ_per_mol": {"ωB97M-V": -166.6, "PBE0-D3(BJ)": -156.0, "r²SCAN-D4": -164.7, "LC-ωPBE-D3(BJ)": -166.7, "ωB97M-V in C-PCM": -169.0}, "energy_without_thermal_terms_by_ωB97M-V_kJ_per_mol": -237.9, "centre": "Si2", "centre's_charge": 1.89, "centre's_neighbours": [{"atoms": "Si2–N10", "group": "NH₃(Si), which leaves", "length_ang": 4.209, "bond_order": 0, "charge": -0.8, "hydrogen_bonds_accepted": 0}, {"atoms": "Si2–F1", "group": "F", "length_ang": 1.719, "bond_order": 0.5, "charge": -0.62, "hydrogen_bonds_accepted": 1}, {"atoms": "Si2–N3", "group": "NH₂(Si)", "length_ang": 1.99, "bond_order": 0.43, "charge": -0.95, "hydrogen_bonds_accepted": 0}, {"atoms": "Si2–N11", "group": "NH(Si)", "length_ang": 1.723, "bond_order": 0.78, "charge": -1.2, "hydrogen_bonds_accepted": 0}, {"atoms": "Si2–F12", "group": "F", "length_ang": 1.637, "bond_order": 0.59, "charge": -0.6, "hydrogen_bonds_accepted": 0}, {"atoms": "Si2–O13", "group": "OH", "length_ang": 1.673, "bond_order": 0.7, "charge": -0.88, "hydrogen_bonds_accepted": 1}]}], "barrier": {"at_25_C_kJ_per_mol": {"ωB97M-V": 11.8, "PBE0-D3(BJ)": 15.9, "r²SCAN-D4": 10.1, "LC-ωPBE-D3(BJ)": 12.9, "ωB97M-V in C-PCM": 14.9}, "range_over_the_methods_kJ_per_mol": 5.8, "that_range_as_percent_of_ωB97M-V's_barrier": 49, "by_ωB97M-V_it_runs": "from the reactants' complex to saddle 1", "its_parts_by_ωB97M-V_kJ_per_mol": {"energy_in_a_vacuum": 7.0, "the_continuum": 2.0, "zero_point_energy": 0.5, "thermal_enthalpy": -3.1, "minus_T_times_entropy": 5.4}, "the_same_rise_by_the_structures'_B3LYP-D4_kJ_per_mol": 18.4}, "rates": [{"celsius": 25, "barrier_by_ωB97M-V_kJ_per_mol": 11.8, "log10_of_the_rate_per_second_with_1_mol_per_L_of_etchant_with_its_parts_together": {"ωB97M-V": 10.7, "PBE0-D3(BJ)": 10.0, "r²SCAN-D4": 11.0, "LC-ωPBE-D3(BJ)": 10.5, "ωB97M-V in C-PCM": 10.2}}, {"celsius": 80, "barrier_by_ωB97M-V_kJ_per_mol": 12.6, "log10_of_the_rate_per_second_with_1_mol_per_L_of_etchant_with_its_parts_together": {"ωB97M-V": 11.0, "PBE0-D3(BJ)": 10.4, "r²SCAN-D4": 11.3, "LC-ωPBE-D3(BJ)": 10.8, "ωB97M-V in C-PCM": 10.6}}], "another_path": {"mechanism": "associative: the centre takes a new group, and the bond breaks afterwards", "points": ["the reactants' complex", {"point": "saddle 3", "what": "Between the two ends of its descents, Si2–O13 forms.", "unstable_mode_per_cm": "49i", "that_mode_mostly_changes": ["Si2–O13"], "free_energy_at_25_C_kJ_per_mol": {"ωB97M-V": 3.0, "PBE0-D3(BJ)": 5.5, "r²SCAN-D4": 5.9, "LC-ωPBE-D3(BJ)": -0.9, "ωB97M-V in C-PCM": -1.5}, "energy_without_thermal_terms_by_ωB97M-V_kJ_per_mol": -57.6, "centre": "Si2", "centre's_charge": 1.88, "centre's_neighbours": [{"atoms": "Si2–N10", "group": "NH(Si), which leaves", "length_ang": 1.703, "bond_order": 0.79, "charge": -1.2, "hydrogen_bonds_accepted": 0}, {"atoms": "Si2–F1", "group": "F", "length_ang": 1.586, "bond_order": 0.69, "charge": -0.54, "hydrogen_bonds_accepted": 0, "angle_from_the_leaving_atom": 115}, {"atoms": "Si2–N3", "group": "NH₂(Si)", "length_ang": 1.823, "bond_order": 0.59, "charge": -0.97, "hydrogen_bonds_accepted": 0, "angle_from_the_leaving_atom": 103}, {"atoms": "Si2–N11", "group": "NH(Si)", "length_ang": 1.702, "bond_order": 0.79, "charge": -1.2, "hydrogen_bonds_accepted": 0, "angle_from_the_leaving_atom": 114}, {"atoms": "Si2–O13", "group": "OH₂", "length_ang": 3.18, "bond_order": 0.05, "charge": -0.84, "hydrogen_bonds_accepted": 0, "angle_from_the_leaving_atom": 80}], "other_imaginary_modes_counted_as_real_per_cm": ["24i"]}, {"point": "intermediate 2", "what": "an adduct", "molecules": "Si₄H₁₃N₆OF²⁺ + F⁻ + 3 H₂O", "free_energy_at_25_C_kJ_per_mol": {"ωB97M-V": -40.3, "PBE0-D3(BJ)": -39.7, "r²SCAN-D4": -43.3, "LC-ωPBE-D3(BJ)": -48.0, "ωB97M-V in C-PCM": -44.7}, "energy_without_thermal_terms_by_ωB97M-V_kJ_per_mol": -106.5, "centre": "Si2", "centre's_charge": 1.84, "centre's_neighbours": [{"atoms": "Si2–N10", "group": "NH(Si), which leaves", "length_ang": 1.727, "bond_order": 0.76, "charge": -1.2, "hydrogen_bonds_accepted": 0}, {"atoms": "Si2–F1", "group": "F", "length_ang": 1.629, "bond_order": 0.61, "charge": -0.58, "hydrogen_bonds_accepted": 0, "angle_from_the_leaving_atom": 122}, {"atoms": "Si2–N3", "group": "NH₂(Si)", "length_ang": 2.094, "bond_order": 0.37, "charge": -0.95, "hydrogen_bonds_accepted": 0, "angle_from_the_leaving_atom": 90}, {"atoms": "Si2–N11", "group": "NH(Si)", "length_ang": 1.734, "bond_order": 0.74, "charge": -1.2, "hydrogen_bonds_accepted": 0, "angle_from_the_leaving_atom": 114}, {"atoms": "Si2–O13", "group": "OH₂", "length_ang": 1.792, "bond_order": 0.51, "charge": -0.73, "hydrogen_bonds_accepted": 0, "angle_from_the_leaving_atom": 95}]}, {"point": "saddle 4", "what": "Between the two ends of its descents, H24 moves from F12 to N10.", "unstable_mode_per_cm": "361i", "that_mode_mostly_changes": ["N10–H24", "F12–H24"], "free_energy_at_25_C_kJ_per_mol": {"ωB97M-V": -23.2, "PBE0-D3(BJ)": -25.6, "r²SCAN-D4": -26.2, "LC-ωPBE-D3(BJ)": -33.1, "ωB97M-V in C-PCM": -24.0}, "energy_without_thermal_terms_by_ωB97M-V_kJ_per_mol": -80.9, "note": "By ωB97M-V, with the thermal terms, it lies under a neighbouring minimum, and so is no barrier from that side.", "centre": "Si2", "centre's_charge": 1.82, "centre's_neighbours": [{"atoms": "Si2–N10", "group": "NH(Si), which leaves", "length_ang": 1.797, "bond_order": 0.65, "charge": -1.08, "hydrogen_bonds_accepted": 1}, {"atoms": "Si2–F1", "group": "F", "length_ang": 1.629, "bond_order": 0.62, "charge": -0.58, "hydrogen_bonds_accepted": 0, "angle_from_the_leaving_atom": 117}, {"atoms": "Si2–N3", "group": "NH(Si)", "length_ang": 1.721, "bond_order": 0.8, "charge": -1.19, "hydrogen_bonds_accepted": 0, "angle_from_the_leaving_atom": 116}, {"atoms": "Si2–N11", "group": "NH₂(Si)", "length_ang": 1.979, "bond_order": 0.46, "charge": -0.95, "hydrogen_bonds_accepted": 0, "angle_from_the_leaving_atom": 93}, {"atoms": "Si2–O13", "group": "OH₂", "length_ang": 1.838, "bond_order": 0.47, "charge": -0.71, "hydrogen_bonds_accepted": 0, "angle_from_the_leaving_atom": 93}], "other_changing_bonds": [{"atoms": "N10–H24", "length_ang": 1.3, "bond_order": 0.41}, {"atoms": "F12–H24", "length_ang": 1.141, "bond_order": 0.41}]}, {"point": "intermediate 3", "what": "an adduct", "molecules": "Si₄H₁₃N₆OF²⁺ + F⁻ + 3 H₂O", "free_energy_at_25_C_kJ_per_mol": {"ωB97M-V": -22.5, "PBE0-D3(BJ)": -23.7, "r²SCAN-D4": -26.8, "LC-ωPBE-D3(BJ)": -32.1, "ωB97M-V in C-PCM": -24.2}, "energy_without_thermal_terms_by_ωB97M-V_kJ_per_mol": -92.9, "centre": "Si2", "centre's_charge": 1.83, "centre's_neighbours": [{"atoms": "Si2–N10", "group": "NH₂(Si), which leaves", "length_ang": 1.844, "bond_order": 0.58, "charge": -0.99, "hydrogen_bonds_accepted": 0}, {"atoms": "Si2–F1", "group": "F", "length_ang": 1.623, "bond_order": 0.63, "charge": -0.57, "hydrogen_bonds_accepted": 0, "angle_from_the_leaving_atom": 119}, {"atoms": "Si2–N3", "group": "NH(Si)", "length_ang": 1.708, "bond_order": 0.82, "charge": -1.19, "hydrogen_bonds_accepted": 0, "angle_from_the_leaving_atom": 116}, {"atoms": "Si2–N11", "group": "NH₂(Si)", "length_ang": 1.982, "bond_order": 0.46, "charge": -0.96, "hydrogen_bonds_accepted": 0, "angle_from_the_leaving_atom": 88}, {"atoms": "Si2–O13", "group": "OH₂", "length_ang": 1.809, "bond_order": 0.49, "charge": -0.72, "hydrogen_bonds_accepted": 0, "angle_from_the_leaving_atom": 92}]}, {"point": "saddle 5", "what": "Between the two ends of its descents, H29 moves from O13 to O15, H31 moves from O14 to F12 and H32 moves from O15 to O14.", "unstable_mode_per_cm": "561i", "that_mode_mostly_changes": ["O13–H29", "O15–H29"], "free_energy_at_25_C_kJ_per_mol": {"ωB97M-V": -21.1, "PBE0-D3(BJ)": -26.3, "r²SCAN-D4": -31.3, "LC-ωPBE-D3(BJ)": -33.3, "ωB97M-V in C-PCM": -21.9}, "energy_without_thermal_terms_by_ωB97M-V_kJ_per_mol": -86.8, "centre": "Si2", "centre's_charge": 1.83, "centre's_neighbours": [{"atoms": "Si2–N10", "group": "NH₂(Si), which leaves", "length_ang": 1.857, "bond_order": 0.57, "charge": -0.99, "hydrogen_bonds_accepted": 0}, {"atoms": "Si2–F1", "group": "F", "length_ang": 1.631, "bond_order": 0.62, "charge": -0.58, "hydrogen_bonds_accepted": 0, "angle_from_the_leaving_atom": 120}, {"atoms": "Si2–N3", "group": "NH(Si)", "length_ang": 1.714, "bond_order": 0.81, "charge": -1.19, "hydrogen_bonds_accepted": 0, "angle_from_the_leaving_atom": 115}, {"atoms": "Si2–N11", "group": "NH₂(Si)", "length_ang": 2.029, "bond_order": 0.42, "charge": -0.96, "hydrogen_bonds_accepted": 0, "angle_from_the_leaving_atom": 86}, {"atoms": "Si2–O13", "group": "OH", "length_ang": 1.75, "bond_order": 0.57, "charge": -0.8, "hydrogen_bonds_accepted": 1, "angle_from_the_leaving_atom": 93}], "other_changing_bonds": [{"atoms": "O13–H29", "length_ang": 1.243, "bond_order": 0.39}, {"atoms": "O14–H32", "length_ang": 1.533, "bond_order": 0.19}, {"atoms": "O15–H29", "length_ang": 1.178, "bond_order": 0.45}, {"atoms": "O15–H32", "length_ang": 1.032, "bond_order": 0.64}], "other_imaginary_modes_counted_as_real_per_cm": ["49i"]}, {"point": "intermediate 4", "what": "an adduct", "molecules": "Si₄H₁₂N₆OF⁺ + HF + 3 H₂O", "free_energy_at_25_C_kJ_per_mol": {"ωB97M-V": -57.1, "PBE0-D3(BJ)": -57.9, "r²SCAN-D4": -61.4, "LC-ωPBE-D3(BJ)": -63.0, "ωB97M-V in C-PCM": -58.2}, "energy_without_thermal_terms_by_ωB97M-V_kJ_per_mol": -135.1, "note": "It's the same molecule as intermediate 6, but for its conformer and any protons away from the centre, with a like group named as the one that leaves. So no saddle need be crossed between them.", "centre": "Si2", "centre's_charge": 1.83, "centre's_neighbours": [{"atoms": "Si2–N10", "group": "NH₂(Si), which leaves", "length_ang": 1.875, "bond_order": 0.55, "charge": -0.95, "hydrogen_bonds_accepted": 0}, {"atoms": "Si2–F1", "group": "F", "length_ang": 1.68, "bond_order": 0.53, "charge": -0.63, "hydrogen_bonds_accepted": 0, "angle_from_the_leaving_atom": 89}, {"atoms": "Si2–N3", "group": "NH(Si)", "length_ang": 1.745, "bond_order": 0.74, "charge": -1.17, "hydrogen_bonds_accepted": 1, "angle_from_the_leaving_atom": 116}, {"atoms": "Si2–N11", "group": "NH₂(Si)", "length_ang": 2.079, "bond_order": 0.39, "charge": -0.96, "hydrogen_bonds_accepted": 0, "angle_from_the_leaving_atom": 86}, {"atoms": "Si2–O13", "group": "OH", "length_ang": 1.639, "bond_order": 0.8, "charge": -0.88, "hydrogen_bonds_accepted": 1, "angle_from_the_leaving_atom": 120}]}, {"point": "saddle 6", "what": "Between the two ends of its descents, Si2–F12 forms and H35 moves from F12 to O16.", "unstable_mode_per_cm": "152i", "that_mode_mostly_changes": ["Si2–F12", "F12–H35", "O16–H35"], "free_energy_at_25_C_kJ_per_mol": {"ωB97M-V": -37.3, "PBE0-D3(BJ)": -30.1, "r²SCAN-D4": -38.1, "LC-ωPBE-D3(BJ)": -39.2, "ωB97M-V in C-PCM": -40.2}, "energy_without_thermal_terms_by_ωB97M-V_kJ_per_mol": -111.5, "centre": "Si2", "centre's_charge": 1.81, "centre's_neighbours": [{"atoms": "Si2–N10", "group": "NH₂(Si), which leaves", "length_ang": 1.97, "bond_order": 0.46, "charge": -0.94, "hydrogen_bonds_accepted": 0}, {"atoms": "Si2–F1", "group": "F", "length_ang": 1.679, "bond_order": 0.55, "charge": -0.62, "hydrogen_bonds_accepted": 0, "angle_from_the_leaving_atom": 160}, {"atoms": "Si2–N3", "group": "NH(Si)", "length_ang": 1.744, "bond_order": 0.72, "charge": -1.21, "hydrogen_bonds_accepted": 0, "angle_from_the_leaving_atom": 98}, {"atoms": "Si2–N11", "group": "NH₂(Si)", "length_ang": 1.943, "bond_order": 0.5, "charge": -0.95, "hydrogen_bonds_accepted": 0, "angle_from_the_leaving_atom": 88}, {"atoms": "Si2–F12", "group": "F", "length_ang": 2.433, "bond_order": 0.14, "charge": -0.61, "hydrogen_bonds_accepted": 1, "angle_from_the_leaving_atom": 80}, {"atoms": "Si2–O13", "group": "OH", "length_ang": 1.701, "bond_order": 0.68, "charge": -0.87, "hydrogen_bonds_accepted": 1, "angle_from_the_leaving_atom": 86}], "other_changing_bonds": [{"atoms": "F12–H35", "length_ang": 1.166, "bond_order": 0.38}, {"atoms": "O16–H35", "length_ang": 1.183, "bond_order": 0.44}]}, {"point": "intermediate 5", "what": "an adduct", "molecules": "Si₄H₁₃N₆OF₂⁺ + 3 H₂O", "free_energy_at_25_C_kJ_per_mol": {"ωB97M-V": -104.3, "PBE0-D3(BJ)": -96.1, "r²SCAN-D4": -100.7, "LC-ωPBE-D3(BJ)": -108.2, "ωB97M-V in C-PCM": -112.9}, "energy_without_thermal_terms_by_ωB97M-V_kJ_per_mol": -171.7, "centre": "Si2", "centre's_charge": 1.85, "centre's_neighbours": [{"atoms": "Si2–N10", "group": "NH₂(Si), which leaves", "length_ang": 2.15, "bond_order": 0.33, "charge": -0.96, "hydrogen_bonds_accepted": 0}, {"atoms": "Si2–F1", "group": "F", "length_ang": 1.701, "bond_order": 0.52, "charge": -0.63, "hydrogen_bonds_accepted": 0, "angle_from_the_leaving_atom": 82}, {"atoms": "Si2–N3", "group": "NH₂(Si)", "length_ang": 2.064, "bond_order": 0.4, "charge": -0.95, "hydrogen_bonds_accepted": 0, "angle_from_the_leaving_atom": 89}, {"atoms": "Si2–N11", "group": "NH(Si)", "length_ang": 1.787, "bond_order": 0.64, "charge": -1.19, "hydrogen_bonds_accepted": 0, "angle_from_the_leaving_atom": 90}, {"atoms": "Si2–F12", "group": "F", "length_ang": 1.685, "bond_order": 0.53, "charge": -0.64, "hydrogen_bonds_accepted": 0, "angle_from_the_leaving_atom": 172}, {"atoms": "Si2–O13", "group": "OH", "length_ang": 1.721, "bond_order": 0.62, "charge": -0.88, "hydrogen_bonds_accepted": 1, "angle_from_the_leaving_atom": 88}]}, {"point": "saddle 7", "what": "Between the two ends of its descents, Si2–N10 breaks.", "unstable_mode_per_cm": "83i", "that_mode_mostly_changes": ["Si2–N10"], "free_energy_at_25_C_kJ_per_mol": {"ωB97M-V": -102.5, "PBE0-D3(BJ)": -92.2, "r²SCAN-D4": -99.0, "LC-ωPBE-D3(BJ)": -101.8, "ωB97M-V in C-PCM": -110.5}, "energy_without_thermal_terms_by_ωB97M-V_kJ_per_mol": -169.9, "centre": "Si2", "centre's_charge": 1.88, "centre's_neighbours": [{"atoms": "Si2–N10", "group": "NH₂(Si), which leaves", "length_ang": 2.596, "bond_order": 0.14, "charge": -1.0, "hydrogen_bonds_accepted": 0}, {"atoms": "Si2–F1", "group": "F", "length_ang": 1.676, "bond_order": 0.55, "charge": -0.61, "hydrogen_bonds_accepted": 0, "angle_from_the_leaving_atom": 76}, {"atoms": "Si2–N3", "group": "NH₂(Si)", "length_ang": 2.044, "bond_order": 0.41, "charge": -0.94, "hydrogen_bonds_accepted": 0, "angle_from_the_leaving_atom": 88}, {"atoms": "Si2–N11", "group": "NH(Si)", "length_ang": 1.762, "bond_order": 0.69, "charge": -1.18, "hydrogen_bonds_accepted": 0, "angle_from_the_leaving_atom": 84}, {"atoms": "Si2–F12", "group": "F", "length_ang": 1.656, "bond_order": 0.56, "charge": -0.62, "hydrogen_bonds_accepted": 0, "angle_from_the_leaving_atom": 172}, {"atoms": "Si2–O13", "group": "OH", "length_ang": 1.709, "bond_order": 0.65, "charge": -0.88, "hydrogen_bonds_accepted": 1, "angle_from_the_leaving_atom": 84}]}, "the products' complex"], "barrier_at_25_C_kJ_per_mol": {"ωB97M-V": 19.8, "PBE0-D3(BJ)": 27.8, "r²SCAN-D4": 23.3, "LC-ωPBE-D3(BJ)": 23.8, "ωB97M-V in C-PCM": 25.1}}, "other_minima": [{"point": "intermediate 6", "what": "an adduct", "molecules": "Si₄H₁₂N₆OF⁺ + HF + 3 H₂O", "free_energy_at_25_C_kJ_per_mol": {"ωB97M-V": -53.9, "PBE0-D3(BJ)": -56.2, "r²SCAN-D4": -55.9, "LC-ωPBE-D3(BJ)": -61.1, "ωB97M-V in C-PCM": -50.6}, "energy_without_thermal_terms_by_ωB97M-V_kJ_per_mol": -140.0, "note": "It's the same molecule as intermediate 4, but for its conformer and any protons away from the centre, with a like group named as the one that leaves. So no saddle need be crossed between them.", "centre": "Si2", "centre's_charge": 1.84, "centre's_neighbours": [{"atoms": "Si2–N10", "group": "NH(Si), which leaves", "length_ang": 1.736, "bond_order": 0.76, "charge": -1.18, "hydrogen_bonds_accepted": 1}, {"atoms": "Si2–F1", "group": "F", "length_ang": 1.684, "bond_order": 0.54, "charge": -0.63, "hydrogen_bonds_accepted": 0, "angle_from_the_leaving_atom": 95}, {"atoms": "Si2–N3", "group": "NH₂(Si)", "length_ang": 2.031, "bond_order": 0.41, "charge": -0.95, "hydrogen_bonds_accepted": 0, "angle_from_the_leaving_atom": 91}, {"atoms": "Si2–N11", "group": "NH₂(Si)", "length_ang": 1.876, "bond_order": 0.55, "charge": -0.96, "hydrogen_bonds_accepted": 0, "angle_from_the_leaving_atom": 114}, {"atoms": "Si2–O13", "group": "OH", "length_ang": 1.658, "bond_order": 0.76, "charge": -0.86, "hydrogen_bonds_accepted": 1, "angle_from_the_leaving_atom": 126}]}], "ways_into_side_wells": [{"from": "intermediate 6", "to": "an adduct", "point": "saddle 8", "what": "Between the two ends of its descents, Si2–F12 forms and H24 moves from F12 to N10.", "unstable_mode_per_cm": "147i", "that_mode_mostly_changes": ["Si2–F12", "F12–H24"], "free_energy_at_25_C_kJ_per_mol": {"ωB97M-V": -13.1, "PBE0-D3(BJ)": -9.8, "r²SCAN-D4": -11.5, "LC-ωPBE-D3(BJ)": -21.6, "ωB97M-V in C-PCM": -19.2}, "energy_without_thermal_terms_by_ωB97M-V_kJ_per_mol": -91.1, "centre": "Si2", "centre's_charge": 1.84, "centre's_neighbours": [{"atoms": "Si2–N10", "group": "NH₂(Si), which leaves", "length_ang": 1.882, "bond_order": 0.56, "charge": -0.98, "hydrogen_bonds_accepted": 0}, {"atoms": "Si2–F1", "group": "F", "length_ang": 1.678, "bond_order": 0.55, "charge": -0.62, "hydrogen_bonds_accepted": 0, "angle_from_the_leaving_atom": 87}, {"atoms": "Si2–N3", "group": "NH₂(Si)", "length_ang": 1.919, "bond_order": 0.5, "charge": -0.96, "hydrogen_bonds_accepted": 0, "angle_from_the_leaving_atom": 89}, {"atoms": "Si2–N11", "group": "NH₂(Si)", "length_ang": 1.848, "bond_order": 0.56, "charge": -0.98, "hydrogen_bonds_accepted": 0, "angle_from_the_leaving_atom": 105}, {"atoms": "Si2–F12", "group": "F", "length_ang": 2.649, "bond_order": 0.1, "charge": -0.79, "hydrogen_bonds_accepted": 2, "angle_from_the_leaving_atom": 64}, {"atoms": "Si2–O13", "group": "OH", "length_ang": 1.667, "bond_order": 0.74, "charge": -0.86, "hydrogen_bonds_accepted": 1, "angle_from_the_leaving_atom": 147}], "other_changing_bonds": [{"atoms": "F12–H24", "length_ang": 1.583, "bond_order": 0.12}]}], "net_reaction": {"about": "That bond's reaction with the neutral reagent, between separate molecules in the continuum with no explicit water, each at 1 mol/L but for water, which is pure. Against eight measured equilibria, ωB97M-V's net reactions are 28 kJ/mol (109%) too favourable for the four in which HF replaces a borate's OH, and 6 (47%) off on average for the rest. Against the NBS tables (Wagman et al., J. Phys. Chem. Ref. Data 11, Suppl. 2, 1982), ωB97M-V in SMD hydrates a lone HF 14 kJ/mol (43%) too weakly, and a water 4 kJ/mol (16%) too strongly, which by itself makes the side with HF too high.", "smiles": "F + F[Si]12N[SiH]3N[SiH](N[SiH](N3)N1)N2 >> N[SiH]1N[SiH]2N[SiH](N1)N[Si](F)(F)N2", "free_energy_at_25_C_kJ_per_mol": {"ωB97M-V": -132.8, "PBE0-D3(BJ)": -130.0, "r²SCAN-D4": -142.4, "LC-ωPBE-D3(BJ)": -128.1, "CCSD(T)": -135.7, "ωB97M-V in C-PCM": -134.0}, "energy_without_thermal_terms_by_ωB97M-V_kJ_per_mol": -160.9}, "other_saddles_or_held_points": {"about": "These are the structures' own B3LYP-D4 energies, with no thermal terms, above the reactants' complex. None is on the paths above.", "list": [{"between": ["the reactants' complex", "the products' complex"], "is_a_saddle": true, "energy_kJ_per_mol": 12.1, "changing_bonds_ang": ["Si–F 2.57", "F–H 1.30", "O–H 1.09"]}]}, "starts_in_the_search": 8605, "series": ["SiR with three bridges to the cage Si₄(NH)₆, in which what changes is the group R on the centre", "SiF–NH at a corner of the cage Si₄(NH)₆, whose other corners bear H with each etchant"], "structures_ang": {"the separate cluster": ["F -3.182 -0.914 0.472", "Si -1.645 -0.491 0.247", "N -1.449 1.211 0.435", "Si 0.210 1.754 0.181", "N 0.699 1.218 -1.409", "Si 0.542 -0.492 -1.682", "N 1.494 -1.268 -0.445", "Si 1.072 -0.870 1.192", "N 1.202 0.872 1.303", "N -0.619 -1.300 1.371", "N -1.114 -0.940 -1.330", "H -2.144 1.780 -0.058", "H 0.301 3.217 0.324", "H 0.364 1.815 -2.169", "H 0.946 -0.889 -3.042", "H 2.503 -1.236 -0.612", "H 1.910 -1.532 2.207", "H 1.172 1.246 2.256", "H -0.931 -1.275 2.346", "H -1.331 -1.907 -1.588"], "the reactants' complex": ["F 2.891 -0.425 -1.185", "Si 1.575 -1.112 -0.587", "N 1.569 -2.819 -0.759", "Si 0.171 -3.655 -0.145", "N 0.114 -3.213 1.549", "Si 0.131 -1.536 1.898", "N -1.354 -0.849 0.979", "Si -1.313 -1.199 -0.858", "N -1.179 -2.904 -0.950", "N 0.169 -0.530 -1.381", "N 1.461 -0.785 1.110", "F 1.626 2.198 1.466", "O 2.204 2.856 -0.743", "O -1.080 1.934 1.538", "O 0.112 2.275 -2.238", "O -2.128 2.790 -0.842", "H 2.438 -3.251 -0.429", "H 0.193 -5.113 -0.322", "H -0.439 -3.801 2.177", "H -0.049 -1.179 3.309", "H -2.222 -1.228 1.386", "H -2.524 -0.617 -1.443", "H -2.050 -3.439 -0.962", "H 0.163 0.441 -1.730", "H 1.616 0.194 1.386", "H -0.110 2.090 1.578", "H 1.420 2.692 -1.350", "H 2.390 3.807 -0.785", "H 1.886 2.508 0.485", "H -1.381 0.183 1.157", "H -1.439 2.275 2.371", "H 0.067 2.592 -3.153", "H -0.741 2.545 -1.801", "H -2.389 3.721 -0.783", "H -1.798 2.554 0.059"], "saddle 1": ["F -0.668 1.158 1.750", "Si -0.932 0.188 0.506", "N 0.353 -0.861 0.026", "Si 0.148 -1.612 -1.559", "N -1.462 -2.256 -1.600", "Si -2.786 -1.161 -1.317", "N -2.596 0.101 -2.506", "Si -1.064 0.862 -2.562", "N 0.181 -0.305 -2.705", "N -0.831 1.476 -0.825", "N -2.507 -0.415 0.243", "F -1.006 -1.286 2.360", "O 0.550 -0.825 4.065", "O 1.700 2.754 -0.750", "O 2.784 0.517 0.425", "O 2.593 0.541 3.161", "H 0.518 -1.568 0.749", "H 1.193 -2.615 -1.803", "H -1.625 -2.919 -2.364", "H -4.103 -1.807 -1.378", "H -3.399 0.715 -2.663", "H -0.959 2.016 -3.461", "H 1.099 0.055 -2.979", "H 0.096 1.972 -0.768", "H -2.880 -0.948 1.031", "H 2.719 0.515 2.179", "H -0.285 -1.057 3.166", "H -1.536 2.196 -0.614", "H 0.142 -0.272 4.752", "H 2.231 2.007 -0.383", "H 1.989 -0.031 0.197", "H 3.545 0.058 0.039", "H 1.337 -0.301 3.704", "H 3.428 0.224 3.537", "H 2.035 2.885 -1.650"], "intermediate 1": ["F -2.986 1.048 -0.993", "Si -2.465 0.211 0.375", "N -1.946 -1.218 -0.453", "Si -0.406 -1.925 -0.193", "N 0.747 -0.482 -0.161", "Si 0.395 0.789 1.139", "N 0.461 -0.103 2.602", "Si -0.537 -1.505 2.701", "N -0.279 -2.586 1.383", "N -2.116 -0.814 2.246", "N -1.200 1.314 0.803", "F -3.955 0.324 1.020", "O 3.567 -0.749 0.084", "O -1.322 2.462 -2.719", "O 0.871 0.869 -2.645", "O 3.439 1.346 -1.698", "H -2.263 -1.261 -1.425", "H 0.014 -2.828 -1.269", "H 1.739 -0.796 -0.033", "H 1.400 1.849 1.024", "H 1.325 -0.071 3.147", "H -0.476 -2.167 4.010", "H 0.312 -3.408 1.518", "H -2.423 -0.118 2.934", "H -1.244 2.203 0.299", "H -1.952 2.026 -2.112", "H 4.016 -1.495 -0.340", "H 3.630 -0.004 -0.565", "H -2.841 -1.539 2.235", "H 0.843 0.326 -3.447", "H -1.181 3.344 -2.343", "H 0.740 -0.016 -1.102", "H 0.094 1.484 -2.705", "H 2.523 1.278 -2.056", "H 3.474 2.209 -1.258"], "saddle 2": ["F -2.832 1.520 -0.930", "Si -2.437 0.473 0.305", "N -2.024 -0.914 -0.626", "Si -0.576 -1.809 -0.410", "N 0.701 -0.502 -0.161", "Si 0.421 0.606 1.292", "N 0.364 -0.472 2.621", "Si -0.753 -1.788 2.520", "N -0.558 -2.690 1.058", "N -2.246 -0.924 2.172", "N -1.099 1.329 0.967", "F -3.904 0.596 0.974", "O -0.828 3.096 -2.123", "O 3.454 -1.164 0.039", "O 1.016 1.132 -2.451", "O 3.645 1.069 -1.557", "H -2.365 -0.885 -1.590", "H -0.213 -2.597 -1.592", "H 1.653 -0.931 -0.058", "H 1.517 1.578 1.348", "H 1.210 -0.581 3.183", "H -0.710 -2.648 3.713", "H -0.043 -3.571 1.081", "H -2.517 -0.273 2.913", "H -1.052 2.313 0.690", "H 3.630 -0.384 -0.544", "H -1.127 3.545 -2.929", "H -1.615 2.629 -1.784", "H -3.042 -1.548 2.014", "H 0.865 0.704 -3.308", "H 3.773 -1.931 -0.460", "H 0.766 0.084 -1.030", "H 0.358 1.873 -2.397", "H 2.724 1.189 -1.886", "H 3.842 1.874 -1.056"], "the products' complex": ["F -1.332 -2.627 -1.029", "Si -1.561 -1.067 -0.342", "N -1.939 0.645 0.598", "Si -0.733 1.983 0.652", "N -0.572 2.351 -1.018", "Si 0.263 1.103 -1.907", "N 1.871 1.009 -1.250", "Si 2.168 0.899 0.418", "N 0.752 1.374 1.260", "N 2.452 -0.855 0.913", "N -0.633 -0.334 -1.594", "F -3.178 -1.191 -0.560", "O -0.988 -1.602 1.136", "O 0.767 -1.019 3.222", "O -3.291 2.405 -2.136", "O 1.514 -2.867 -0.892", "H -2.210 0.364 1.549", "H -1.283 3.072 1.471", "H -0.236 3.298 -1.216", "H 0.365 1.381 -3.347", "H 2.666 0.973 -1.891", "H 3.410 1.554 0.855", "H 0.773 1.186 2.267", "H 2.013 -1.044 1.844", "H 2.039 -1.551 0.245", "H 3.450 -1.088 0.991", "H 0.550 -2.968 -1.002", "H 1.822 -3.737 -0.594", "H 0.770 -1.785 3.816", "H 0.024 -1.178 2.598", "H -0.350 -1.058 -2.259", "H -0.728 -2.536 1.127", "H -3.457 1.469 -2.326", "H -2.373 2.419 -1.786", "H -2.803 1.023 0.185"], "saddle 3": ["F -1.858 2.224 0.179", "Si -0.868 1.071 -0.274", "N -1.288 0.749 -2.019", "Si -0.286 -0.569 -2.857", "N 1.301 0.032 -2.646", "Si 1.858 0.380 -1.062", "N 1.537 -1.188 -0.129", "Si -0.210 -1.769 -0.157", "N -0.536 -1.926 -1.839", "N -1.123 -0.441 0.465", "N 0.773 1.518 -0.358", "F 2.155 -0.754 2.331", "O -0.404 1.868 2.770", "O -3.811 -0.376 -2.125", "O 2.338 1.841 2.175", "O -0.250 -0.879 3.326", "H -2.299 0.433 -2.064", "H -0.745 -0.728 -4.236", "H 1.992 -0.152 -3.377", "H 3.277 0.716 -0.950", "H 1.828 -1.038 0.911", "H -0.336 -2.996 0.629", "H -1.273 -2.586 -2.101", "H -1.221 -0.447 1.488", "H 1.169 1.991 0.465", "H 2.368 0.855 2.311", "H 2.154 -1.934 -0.484", "H -0.450 0.949 3.108", "H 0.707 -0.891 3.048", "H -4.561 0.204 -2.329", "H -4.026 -0.765 -1.262", "H 0.559 2.017 2.664", "H 3.038 2.215 2.730", "H -0.276 -1.252 4.219", "H -1.232 1.629 -2.554"], "intermediate 2": ["F -1.989 1.979 -0.477", "Si -0.823 0.860 -0.276", "N -1.442 0.287 -2.192", "Si -0.718 -1.087 -3.088", "N 0.939 -0.620 -3.118", "Si 1.658 -0.208 -1.615", "N 1.326 -1.685 -0.544", "Si -0.470 -2.130 -0.367", "N -1.013 -2.366 -1.975", "N -1.162 -0.724 0.322", "N 0.793 1.066 -0.868", "F 1.998 -1.298 1.958", "O -0.507 1.583 1.334", "O -1.374 3.900 2.097", "O 1.741 1.182 2.392", "O -0.344 -1.574 3.166", "H -2.452 0.137 -2.082", "H -1.285 -1.326 -4.420", "H 1.541 -0.987 -3.857", "H 3.107 0.003 -1.668", "H 1.693 -1.522 0.450", "H -0.553 -3.321 0.482", "H -1.116 -3.322 -2.321", "H -1.163 -0.782 1.349", "H 1.375 1.704 -0.323", "H 1.906 0.195 2.253", "H 1.846 -2.493 -0.915", "H 0.408 1.424 1.811", "H 0.562 -1.489 2.773", "H -1.261 4.588 1.421", "H -2.326 3.897 2.291", "H -0.874 2.493 1.591", "H 1.736 1.320 3.352", "H -0.407 -0.841 3.796", "H -1.351 1.155 -2.734"], "saddle 4": ["F 0.667 -1.811 1.534", "Si 0.113 -0.974 0.252", "N -1.010 -1.513 -0.935", "Si -2.090 -0.369 -1.684", "N -3.229 0.093 -0.456", "Si -2.563 0.843 0.932", "N -1.602 2.194 0.474", "Si -0.405 1.889 -0.730", "N -1.186 1.087 -2.042", "N 0.729 0.702 0.049", "N -1.342 -0.386 1.456", "F 1.597 1.708 2.096", "O 1.526 -1.711 -0.664", "O -0.239 0.865 3.830", "O 3.830 -1.768 0.527", "O 1.774 -0.963 -3.134", "H -0.642 -2.207 -1.587", "H -2.711 -0.936 -2.889", "H -4.096 0.510 -0.805", "H -3.510 1.143 2.013", "H -1.362 2.878 1.195", "H 0.385 3.061 -1.125", "H -0.642 1.066 -2.909", "H 1.173 1.225 1.154", "H -1.819 -1.258 1.719", "H -0.908 -0.044 2.340", "H 1.638 -1.438 -1.636", "H 1.589 0.663 -0.512", "H 2.438 -1.735 -0.218", "H 0.161 0.267 4.478", "H 0.517 1.219 3.304", "H 3.980 -0.943 1.019", "H 4.576 -1.826 -0.092", "H 1.460 -0.049 -3.229", "H 1.204 -1.482 -3.724"], "intermediate 3": ["F 0.364 -1.848 1.487", "Si -0.172 -0.914 0.273", "N -1.466 -1.297 -0.774", "Si -2.498 -0.041 -1.397", "N -3.405 0.551 -0.043", "Si -2.504 1.252 1.231", "N -1.486 2.495 0.610", "Si -0.487 2.057 -0.716", "N -1.459 1.282 -1.893", "N 0.602 0.741 0.027", "N -1.335 -0.074 1.641", "F 1.037 1.148 2.533", "O 1.079 -1.712 -0.760", "O 3.236 -0.201 2.457", "O 3.395 -1.734 0.256", "O 1.133 -0.826 -3.194", "H -1.254 -2.029 -1.455", "H -3.326 -0.528 -2.507", "H -4.283 1.023 -0.273", "H -3.273 1.663 2.410", "H -1.112 3.186 1.266", "H 0.407 3.102 -1.219", "H -1.025 1.180 -2.814", "H 0.895 1.059 1.016", "H -1.819 -0.852 2.106", "H -0.646 0.296 2.327", "H 2.042 -1.772 -0.366", "H 1.468 0.652 -0.518", "H 1.131 -1.413 -1.730", "H 3.288 -0.735 3.264", "H 2.378 0.314 2.534", "H 3.678 -2.619 0.534", "H 3.348 -1.189 1.094", "H 0.281 -0.971 -3.636", "H 1.790 -1.248 -3.771"], "saddle 5": ["F 0.514 -1.923 1.454", "Si -0.041 -1.018 0.217", "N -1.317 -1.485 -0.827", "Si -2.473 -0.324 -1.406", "N -3.440 0.132 -0.040", "Si -2.617 0.886 1.258", "N -1.739 2.252 0.678", "Si -0.701 1.954 -0.656", "N -1.587 1.121 -1.861", "N 0.524 0.742 0.034", "N -1.319 -0.314 1.626", "F 0.994 1.088 2.556", "O 1.288 -1.627 -0.746", "O 3.232 -0.122 2.433", "O 3.470 -1.518 0.294", "O 1.291 -0.682 -3.237", "H -1.028 -2.160 -1.538", "H -3.250 -0.857 -2.533", "H -4.359 0.520 -0.265", "H -3.435 1.186 2.439", "H -1.444 2.963 1.350", "H 0.073 3.106 -1.131", "H -1.141 1.092 -2.782", "H 0.800 1.050 1.027", "H -1.715 -1.157 2.057", "H -0.669 0.093 2.325", "H 1.315 -1.303 -1.692", "H 1.386 0.762 -0.523", "H 2.423 -1.577 -0.243", "H 3.309 -0.690 3.215", "H 2.342 0.349 2.522", "H 3.382 -0.950 1.151", "H 4.098 -1.059 -0.290", "H 1.413 0.281 -3.221", "H 0.421 -0.810 -3.647"], "intermediate 4": ["F 1.850 1.607 1.364", "Si 0.619 0.591 0.840", "N 0.927 0.869 -0.855", "Si -0.263 1.671 -1.855", "N -1.529 0.520 -2.105", "Si -2.373 0.005 -0.708", "N -2.971 1.369 0.160", "Si -1.844 2.609 0.505", "N -0.954 2.972 -0.906", "N -0.627 1.741 1.642", "N -1.012 -0.588 0.319", "F 0.092 -3.119 -1.041", "O 1.221 -0.669 1.697", "O 0.353 -3.210 1.684", "O 3.513 -1.786 0.381", "O 1.826 -1.665 -1.729", "H 1.829 1.348 -0.948", "H 0.341 2.175 -3.095", "H -2.095 0.662 -2.945", "H -3.394 -1.026 -0.926", "H -3.771 1.255 0.786", "H -2.357 3.758 1.255", "H -0.428 3.850 -0.888", "H 0.896 -2.472 -1.379", "H -0.601 -1.419 -0.132", "H -1.395 -0.939 1.207", "H -0.084 2.443 2.164", "H -1.165 1.237 2.363", "H 0.825 -1.582 1.707", "H 0.293 -3.380 0.719", "H 1.082 -3.768 1.997", "H 2.884 -1.332 0.980", "H 4.293 -1.211 0.347", "H 1.468 -0.752 -1.554", "H 2.550 -1.763 -1.051"], "saddle 6": ["F -2.635 -0.744 -1.363", "Si -1.390 0.067 -0.581", "N -1.449 1.638 -1.336", "Si -0.114 2.511 -1.969", "N 0.674 1.478 -3.138", "Si 1.265 -0.020 -2.562", "N 2.291 0.241 -1.211", "Si 1.655 1.257 0.026", "N 1.044 2.694 -0.673", "N 0.166 0.375 0.587", "N -0.206 -0.837 -1.828", "F -1.064 -2.188 0.273", "O -2.324 0.236 0.830", "O -1.726 -0.403 3.431", "O 2.016 -1.619 1.997", "O -0.461 -2.518 2.518", "H -2.190 2.219 -0.939", "H -0.498 3.810 -2.542", "H 0.253 1.449 -4.070", "H 1.814 -0.915 -3.587", "H 2.921 -0.519 -0.947", "H 2.573 1.450 1.153", "H 1.743 3.430 -0.805", "H -0.232 0.872 1.392", "H -0.835 -1.136 -2.584", "H 0.056 -1.714 -1.356", "H -3.241 -0.054 0.712", "H 0.501 -0.517 0.975", "H -2.017 -0.116 2.530", "H -2.541 -0.562 3.931", "H -0.930 -1.764 2.993", "H 2.610 -2.262 1.578", "H 2.556 -1.183 2.676", "H 0.503 -2.271 2.500", "H -0.789 -2.384 1.389"], "intermediate 5": ["F 3.155 -0.730 1.286", "Si 2.082 0.448 0.690", "N 2.393 -0.513 -1.110", "Si 1.138 -1.091 -2.253", "N 0.217 0.331 -2.528", "Si -0.416 1.136 -1.144", "N -1.481 -0.178 -0.367", "Si -0.588 -1.684 0.066", "N 0.208 -2.219 -1.337", "N 0.625 -1.053 1.187", "N 0.795 1.457 -0.029", "F 3.368 1.443 0.247", "O 1.838 1.119 2.256", "O -2.461 0.659 2.085", "O -3.360 -1.049 -2.293", "O -0.460 2.024 3.305", "H 3.007 0.161 -1.582", "H 1.709 -1.698 -3.461", "H -0.367 0.337 -3.368", "H -1.310 2.256 -1.459", "H -1.933 0.206 0.509", "H -1.495 -2.672 0.659", "H 0.235 -3.216 -1.555", "H 0.193 -0.609 2.005", "H 0.683 2.332 0.483", "H 1.195 -1.819 1.565", "H -2.253 -0.433 -1.030", "H -0.490 2.977 3.132", "H 2.471 0.816 2.921", "H -1.758 1.201 2.533", "H -3.262 1.204 2.104", "H -2.925 -1.044 -3.161", "H -4.162 -0.519 -2.417", "H 0.400 1.715 2.913", "H 3.007 -1.295 -0.855"], "saddle 7": ["F 3.127 -0.633 1.219", "Si 2.201 0.615 0.592", "N 2.441 -0.428 -1.149", "Si 1.167 -1.140 -2.200", "N 0.218 0.255 -2.528", "Si -0.425 1.067 -1.162", "N -1.484 -0.223 -0.354", "Si -0.622 -1.749 0.122", "N 0.284 -2.256 -1.237", "N 0.462 -1.167 1.328", "N 0.802 1.458 -0.070", "F 3.469 1.569 0.122", "O 1.933 1.270 2.147", "O -2.564 0.889 1.962", "O -3.334 -1.039 -2.346", "O -0.419 1.710 3.405", "H 2.973 0.244 -1.717", "H 1.746 -1.781 -3.387", "H -0.370 0.228 -3.365", "H -1.332 2.176 -1.482", "H -1.947 0.199 0.497", "H -1.627 -2.752 0.507", "H 0.291 -3.247 -1.483", "H 0.060 -0.634 2.101", "H 0.514 2.197 0.577", "H 1.102 -1.861 1.717", "H -2.253 -0.473 -1.022", "H -0.440 2.651 3.635", "H 2.571 0.982 2.815", "H -1.793 1.235 2.484", "H -3.124 1.660 1.790", "H -2.974 -0.810 -3.219", "H -4.215 -0.634 -2.332", "H 0.441 1.576 2.929", "H 3.122 -1.152 -0.895"], "intermediate 6": ["F 2.745 -1.406 -0.931", "Si 1.528 -0.310 -0.543", "N 0.178 1.156 -0.156", "Si -1.497 1.176 -0.838", "N -1.264 1.101 -2.536", "Si -0.355 -0.219 -3.138", "N -0.932 -1.656 -2.422", "Si -1.140 -1.737 -0.687", "N -2.079 -0.334 -0.240", "N 0.428 -1.518 0.043", "N 1.329 0.089 -2.366", "F -0.873 2.195 2.863", "O 2.533 0.625 0.387", "O -1.927 0.042 2.678", "O 1.737 1.093 3.133", "O 0.349 -1.342 2.972", "H 0.655 2.033 -0.404", "H -2.252 2.355 -0.403", "H -1.308 1.960 -3.089", "H -0.148 -0.256 -4.587", "H -0.685 -2.530 -2.894", "H -1.755 -3.004 -0.277", "H -3.087 -0.468 -0.374", "H 0.914 -2.419 0.087", "H 2.044 -0.461 -2.864", "H 1.586 1.072 -2.546", "H 0.129 1.184 0.871", "H -2.090 -0.119 1.719", "H 3.445 0.299 0.451", "H 2.079 1.048 2.218", "H -1.152 -0.554 2.887", "H 0.921 1.626 3.066", "H -1.365 1.285 2.787", "H 0.912 -0.548 3.134", "H 0.399 -1.461 1.997"], "saddle 8": ["F -1.091 -1.369 -2.487", "Si -0.421 -0.891 -1.024", "N 0.477 -0.647 0.653", "Si 1.727 0.622 0.980", "N 0.960 2.082 0.485", "Si 0.424 2.197 -1.139", "N 1.677 1.656 -2.177", "Si 2.528 0.207 -1.799", "N 2.960 0.211 -0.140", "N 1.254 -1.084 -1.859", "N -0.875 0.887 -1.238", "F 0.933 -3.078 -0.387", "O -1.642 -1.637 -0.168", "O -2.472 1.746 0.857", "O -1.328 0.221 2.806", "O -2.337 -2.272 2.445", "H 0.844 -1.611 0.789", "H 2.126 0.608 2.389", "H 0.441 2.615 1.186", "H -0.201 3.466 -1.520", "H 1.643 1.960 -3.153", "H 3.607 -0.108 -2.737", "H 3.909 0.520 0.085", "H 1.523 -2.004 -1.390", "H -1.385 0.964 -2.128", "H -1.585 1.135 -0.491", "H -2.333 -2.035 -0.718", "H -3.420 1.551 0.818", "H 1.064 -1.316 -2.841", "H -2.130 1.234 1.630", "H -1.791 -2.995 2.790", "H -1.046 0.497 3.690", "H -0.250 -0.505 1.378", "H -2.048 -2.154 1.512", "H -1.740 -0.672 2.903"]}, "run_times": ["search by a learned potential (OrbMol-v2) plus a model of solvation (35 atoms): 1,058 s on 32 vCPUs (AMD EPYC).", "convergence of saddles, with the descents to their ends, by B3LYP-D4 in C-PCM water, in PySCF, 9 runs (35 atoms): 729 to 1,820 s each on 16 vCPUs (AMD EPYC, Intel Xeon).", "relaxation of the lowest candidates by B3LYP-D4 in C-PCM water, in PySCF, 8 runs (35 atoms): 365 to 1,059 s each on 16 vCPUs (AMD EPYC, Intel Xeon).", "vibrations by B3LYP-D4 in C-PCM water, in PySCF, 16 runs (35 atoms): 1,242 to 3,350 s each on 32 vCPUs (AMD EPYC, Intel Xeon).", "def2-TZVPD single points in PySCF, in four functionals in SMD water, and in ωB97M-V also in C-PCM and a vacuum, 17 runs (35 atoms): 1,101 to 1,616 s each on 8 vCPUs (AMD EPYC, Intel Xeon).", "search by a learned potential (OrbMol-v2) plus a model of solvation, 4 runs (15 to 22 atoms): 172 to 392 s each on 16 vCPUs (AMD EPYC, Intel Xeon).", "relaxation of the lowest candidates by B3LYP-D4 in C-PCM water, in PySCF, 2 runs (20 to 22 atoms): 227 to 405 s each on 8 vCPUs (AMD EPYC).", "vibrations by B3LYP-D4 in C-PCM water, in PySCF, 2 runs (20 to 22 atoms): 473 to 690 s each on 16 vCPUs (AMD EPYC).", "relaxation of the lowest candidates by B3LYP-D4 in C-PCM water, in PySCF, 6 runs (2 to 15 atoms): 12 to 165 s each on 4 vCPUs (AMD EPYC, Intel Xeon).", "vibrations by B3LYP-D4 in C-PCM water, in PySCF, 2 runs (2 to 15 atoms): 7 to 311 s each on 4 vCPUs (AMD EPYC).", "search by a learned potential (OrbMol-v2) plus a model of solvation (2 atoms): 11 s on 4 vCPUs (AMD EPYC).", "def2-TZVPD single points in PySCF, in four functionals in SMD water, and in ωB97M-V also in C-PCM and a vacuum, 4 runs (2 to 22 atoms): 11 to 849 s each on 4 vCPUs (AMD EPYC)."]}